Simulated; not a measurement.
{"formula": "Fe0.5Rh0.5Ga3", "space_group": "P4_2/mnm", "property": "random alloy", "of": {"alloy": "Fe1-xRhxGa3", "x": 0.5}, "method": {"name": "r²SCAN on a special quasirandom cell of 64 atoms, at 0 K and without the entropy of mixing", "program": "The DFT code, and icet 4.0 for the arrangement", "known_error": "We have no test on such alloys, and in our tests on eight alloys of two metals, the mixing energy missed the measured or fitted one by 17 meV per atom on average, and by 48 in Cu–Au."}, "notes": ["In our tests on metals, r²SCAN made strong magnets' moments 14% too large on average, and gave moments to many that have no magnetic order, which can also shift a mixing energy.", "In so small a cell the nearest of the shared sites are filled in an ordered way, and not at random.", "r²SCAN puts the magnetic metals Cr, Fe and Co too low in energy beside many of their compounds, so one that has been made can seem unstable, most of all where that element is among its competing phases. In our tests, the formation energies of CoSb, Co₂P, Zr₂Co, HfCo₂, FeGe, FeSi and Cr₃Si lay about 0.1 to 0.2 eV per atom above measured ones, but those of Pt's alloys with Cr or Fe (CrPt₃, FePt, FePt₃ and Fe₃Pt) lay about as far below."], "caution": "Some of these results are doubtful; see the notes after them.", "values": {"mixing_energy_meV_per_atom": -13.5, "interaction_parameter_eV_per_shared_site": -0.216, "formation_energy_eV_per_atom": -0.281, "net_spin_moment_μB_per_atom": 0.12, "mean_sizes_of_spin_moments_in_atomic_spheres_μB": {"Rh": 0.06, "Fe": 1.08}, "density_g_per_cm3": 7.24, "volume_Å3_per_atom": 16.54, "volume_above_vegards_law_percent": 0.9}, "structure": {"cell": {"a": 6.342, "c": 6.58}, "sites": [[{"Fe": 0.5, "Rh": 0.5}, "4f", 0.1598, 0.1598, 0], ["Ga", "4c", 0, 0.5, 0], ["Ga", "8j", 0.3481, 0.3481, 0.2621]], "relaxed_in": "r²SCAN", "starting_structure": "one between the relaxed FeGa3 and RhGa3, both begun in the structure of FeGa3, which is a measured one from the Crystallography Open Database"}, "ground_state": {"method": "r²SCAN", "program": "dft", "energy_above_hull_meV_per_atom": 0}, "notes_on_the_results": {"notes": ["The cell has no gap in r²SCAN, so HSE06 wasn't run.", "Among measured and predicted phases the hull is of FeGa3 (P4_2/mnm) and RhGa3 (Cmcm), and lies 9 meV per atom below the end members in this structure, from which the mixing energy is taken. The alloy lies below that hull.", "The mixing energy takes the end members on the cell's own k-points, and would be −13.4 meV per atom with them on their usual meshes. In our tests on small cells of metals, the k-points left errors of up to 4 meV per atom in the mixing energy.", "Neither end member was found to have moments, and the cell was started with parallel spins on Rh. Another cell, which was started without spin, gave a mixing energy of 2.0 meV per atom, at x = 0.5. No other start was tried, so a lower state may exist.", "The structure is the supercell's average, in FeGa3's symmetry, and the atoms lie up to 0.15 Å from its sites. A learned potential took the relaxation's first steps, and DFT finished it.", "The formation energy is relative to fcc Rh, ferromagnetic bcc Fe and α-Ga."]}, "run_times": {"this_property": ["r²SCAN single point, 3 runs (16 atoms): from 12 s (150 k-points) to 21 s (256 k-points) on 4 vCPUs, summing to 52 s.", "r²SCAN relaxation (16 atoms, 5×5×5 k-mesh, 5 steps): 8 s on 16 vCPUs (Intel Xeon).", "r²SCAN single point with band energies (16 atoms, 5×5×5 k-mesh, bands at 59 k-points): 10 s on 16 vCPUs (AMD EPYC).", "r²SCAN single point with band energies, 2 runs (16 atoms, 5×5×5 k-mesh): 12 s (bands at 6 k-points) and 13 s (bands at 10 k-points) on 4 vCPUs (AMD EPYC).", "The learned potential PET-MAD, first guess at the structure, which DFT may not use (16 atoms): 9 s on 4 vCPUs (AMD EPYC).", "r²SCAN single point, 8 runs (16 atoms): from 20 s (128 k-points, light settings) to 2.2 min (384 k-points) on 4 vCPUs (Intel Xeon), summing to 11 min.", "r²SCAN single point, 2 runs (64 atoms, 96 k-points): 8.2 min and 22 min (spin-polarised) on 16 vCPUs (Intel Xeon).", "r²SCAN relaxation, 3 runs: from 24 s (16 atoms, 128 k-points, 7 steps) to 18 min (64 atoms, 48 k-points, spin-polarised, 5 steps) on 16 vCPUs (Intel Xeon), summing to 28 min.", "r²SCAN single point with band energies, 2 runs (16 atoms, 144 k-points): 11 s (bands at 98 k-points) and 21 s (bands at 271 k-points) on 16 vCPUs (Intel Xeon).", "r²SCAN single point with band energies, 2 runs (16 atoms, 144 k-points): 30 s (bands at 22 k-points) and 45 s (bands at 20 k-points) on 4 vCPUs (Intel Xeon).", "The learned potential PET-OMat, relaxations of the shaken end members, with the choice of their supercell (64 atoms): 22 s on 4 vCPUs (AMD EPYC).", "icet and the learned potential PET-OMat, search for a special quasirandom structure, and its relaxation to start DFT from (64 atoms): 24 s on 4 vCPUs (AMD EPYC).", "r²SCAN relaxation, unconverged (64 atoms, 48 k-points, 6 steps): 12 min on 16 vCPUs (Intel Xeon).", "Together these used 20 vCPU-hours.", "Its runs, timed or not, include those on its pure end members."]}}